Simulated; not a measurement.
{"formula": "CsHS2O6F2", "space_group": "C2/c", "property": "lattice thermal conductivity", "of": {"temperature_K": 300}, "method": {"name": "harmonic phonons by finite displacements in r²SCAN", "program": "Our DFT code for the forces and phonopy 4.13 for the interpolation, with our own scripts for the force constants and sums", "known_error": "In our tests of r²SCAN, 11 of 136 crystals with a measured structure had an imaginary mode, and in 7 crystals whose lowest mode was at 20i to 73i cm⁻¹, VASP's lay within 9 cm⁻¹ of it."}, "notes": ["The remaining notes are on the crystal's structure and ground state.", "The gap in r²SCAN is typically 20 to 30% too narrow, by our tests."], "caution": "Some of these results are doubtful; see the notes after them.", "structure": {"cell": {"a": 13.642, "b": 7.655, "c": 9.483, "beta": 129.38}, "sites": [["Cs", "4e", 0, 0.1156, 0.25], ["H", "4c", 0.25, 0.25, 0], ["S", "8f", 0.1711, 0.3474, 0.7179], ["O", "8f", 0.0768, 0.2142, 0.6455], ["O", "8f", 0.2193, 0.3853, 0.6245], ["O", "8f", 0.2263, 0.1641, 0.0811], ["F", "8f", 0.1015, 0.4784, 0.2015]], "relaxed_in": "r²SCAN", "starting_structure": "a calculated one from the Materials Project"}, "values": {"conductivity_W_per_m_K": null}, "ground_state": {"method": "r²SCAN", "program": "our DFT code", "energy_above_hull_meV_per_atom": 0, "magnetic_order": "none"}, "notes_on_the_results": {"notes": ["No conductivity was calculated, since the Boltzmann equation needs every phonon to be real.", "There are imaginary modes at 6 of the 6 wavevectors that were calculated. The lowest calculated mode is 299i cm⁻¹ at Γ. It has 51% of its kinetic energy on H, 30% on S and 14% on O. H moves furthest. So the crystal would distort at 0 K, unless zero-point motion prevents it. Heat can make such a structure stable, which harmonic phonons can't show."]}, "run_times": {"this_property": ["Our DFT code, r²SCAN single point, 41 runs (24 atoms, 32 k-points): 17 to 28 s each on 4 vCPUs (AMD EPYC), summing to 15 min.", "Our DFT code, r²SCAN single point, 131 runs (48 atoms, 16 k-points): 9 to 24 s each on 16 vCPUs (AMD EPYC), summing to 38 min.", "Our DFT code, r²SCAN DFPT permittivity and Born charges with their ground state (24 atoms, 3×3×3 k-mesh, further k-points of its own for the field's response): 18 s on 16 vCPUs (AMD EPYC).", "phonopy, phonon spectrum and thermal properties from given force constants (24 atoms): 10 s on 4 vCPUs (AMD EPYC).", "phonopy, phonon density of states from given force constants (24 atoms): 5 s on 4 vCPUs (AMD EPYC).", "Together these used 11 vCPU-hours."]}}